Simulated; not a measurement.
{"formula": "Li4CdO3", "space_group": "R-3m", "property": "Bader charges", "method": {"name": "r²SCAN, with Bader's analysis of the density", "program": "our DFT code", "known_error": "In our tests on over 100 crystals, our DFT code's and VASP's mean charges of an element differed by 0.01 e in the median, and by about 0.3 e at most, in perchlorates, where our DFT code's match a calculation with all the electrons."}, "notes": ["Sites are numbered by element in the order of the structure's list, and are given only where an element's atoms differ by 0.05 e or more.", "A Bader charge is not an oxidation state: in a salt it's usually smaller, and in an alloy it also counts how the atoms share the space.", "Our own script averages the atoms' charges, and gives any maximum of the density on a bond between two like atoms of a non-metal or metalloid to those atoms.", "The remaining notes are on the crystal's structure and ground state.", "The gap in r²SCAN is typically 20 to 30% too narrow, by our tests."], "values": {"mean_charges_e": {"Li": 0.87, "Cd": 1.18, "O": -1.56}, "charges_of_unlike_sites_e": {"O1": -1.73, "O2": -1.47}, "mean_basin_volumes_Å3": {"Li": 2.9, "Cd": 14.1, "O": 16.3}}, "structure": {"cell": {"a": 3.265, "c": 24.193}, "sites": [["Li", "6c", 0, 0, 0.1933], ["Li", "6c", 0, 0, 0.4177], ["Cd", "3a", 0, 0, 0], ["O", "3b", 0, 0, 0.5], ["O", "6c", 0, 0, 0.2744]], "relaxed_in": "r²SCAN", "starting_structure": "a calculated one from the Open Quantum Materials Database"}, "ground_state": {"method": "r²SCAN", "program": "our DFT code", "energy_above_hull_meV_per_atom": 1, "magnetic_order": "none"}, "run_times": {"this_property": ["Our DFT code, r²SCAN single point with Bader charges (8 atoms, 675 k-points): 10 s on 4 vCPUs (Intel Xeon)."]}}